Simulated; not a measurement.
{"formula": "DyNbO4", "space_group": "I4_1/a", "property": "large polarons", "method": {"name": "r²SCAN, by Fröhlich's model and Feynman's solution of it, from the band masses, the Born charges and the vibrations at Γ", "program": "our DFT code", "known_error": "In our tests on six simple semiconductors and halides, the electrons' coupling lay within 20% of the value that follows from measurements in five (listed by Devreese, arXiv:cond-mat/0004497) and was half of it in CuCl (whose measured phonon we took from memory), and holes, edges of d or f bands and compounds of Pb, Bi or Po weren't tested; none of those tests used our PAW files with 4f in the core."}, "notes": ["With 4f held in the core, the band edges are those of the other electrons, and the real crystal may have a 4f level between them.", "Masses are in electron masses, at the polar phonons' energy from each band edge, and α is the Fröhlich coupling. The model leaves out short-range forces, which can trap a carrier whatever its α.", "Here k is in the reciprocal vectors of the cell that is given.", "The remaining notes are on the crystal's structure and ground state.", "Dy is calculated as trivalent, with its 4f electrons held in the core, so their moment and levels are left out. Its PAW file is pslibrary's, regenerated with an added f projector that was set by agreement with VASP.", "The gap in r²SCAN is usually too narrow, but the 4f levels that are left out, above all Pr's and Tb's, can really lie inside a wide gap, and make the real one narrower still."], "values": {"electron_frohlich_coupling": 5.79, "electron_polaron_binding_meV": null, "electron_polaron_mass_m_e": null, "hole_frohlich_coupling": null, "hole_polaron_binding_meV": null, "hole_polaron_mass_m_e": null, "mean_longitudinal_polar_phonon_meV": 64}, "structure": {"origin_choice": 2, "cell": {"a": 5.191, "c": 10.965}, "sites": [["Dy", "4a", 0, 0.25, 0.125], ["Nb", "4b", 0, 0.25, 0.625], ["O", "16f", 0.1778, 0.0003, 0.2852]], "relaxed_in": "r²SCAN", "starting_structure": "a calculated one from the Materials Project"}, "ground_state": {"method": "r²SCAN", "program": "our DFT code", "energy_above_hull_meV_per_atom": 0, "magnetic_order_without_4f_moments": "none"}, "notes_on_the_results": {"notes": ["ε∞ is 4.45 and ε₀ is 18.6, and 1/ε∞ − 1/ε₀, as a mean over directions, is 0.170. The longitudinal polar modes that screen most lie between 30 and 103 meV. One mean stands for them only roughly.", "Electrons, at a point near k = (0.55, 0.43, 0.17): the conductivity mass is 3.3, and α uses ⟨√m⟩² = 5.1. Summed over the polar modes, α is 5.79, and with a mean phonon of 64 meV the length √(ħ/2mω) is 3.4 Å. The polaron is bound by 415 meV, and its mass is 42. With the band's anisotropy, the coupling adds to the polaron's mass, to first order, as α = 7.81 would in a round band. By direction and band, the masses run from about 1.8 to 44 or more, so one mass stands for them only roughly. The polaron's binding and mass count as no value, since so strongly coupled a carrier may well trap itself and hop, which a large polaron's model doesn't describe. Another valley at a point near k = (0, 0, 0.01), 0.10 eV further from the gap, is left out.", "Holes, at the zone-boundary point k = (0, 0, 1): the conductivity mass is 2.9, and α uses ⟨√m⟩² = 2.8, over 2 bands. Summed over the polar modes, α is 4.35, and with a mean phonon of 64 meV the length √(ħ/2mω) is 4.6 Å. The polaron is bound by 297 meV, and its mass is 9.2. The bands' mixing, which is left out, would make the polaron heavier. By direction and band, the masses run from about 1.4 to 14 or more, so one mass stands for them only roughly. So heavy a carrier, with so short a length, may really be a small polaron, which this model doesn't describe. Many carriers would lie further from the edge than the band was followed, so the conductivity mass and the polaron's mass are rough. The band is no ellipsoid, and by a rough estimate its warping could change the polaron's mass by over a fifth. None of these numbers for the holes counts as a value, since in some directions their band turns back short of the energy at which its mass is fitted, so that the fitted masses jump from one direction to the next, and since in r²SCAN another valley, or a flat stretch of the band, lies within 0.05 eV of their edge, and the model leaves that out.", "Each band within 0.12 eV of an edge is calculated out to 0.4 Å⁻¹ from it, and interpolated smoothly between the calculated directions. The conductivity mass is from the carriers' mean squared speed in those bands, by Boltzmann's weights. Their kT is set to two fifths of the phonons' energy, so that a parabolic band's current would be carried at that energy.", "For the coupling and the range of masses, a band is taken as a parabola in each direction, which understates α and the polaron's mass where it flattens further out. Where it doesn't reach the phonons' energy, the parabola is fitted where it comes nearest to that, and is rough. In the coupling, a split-off band counts by its Boltzmann factor at 300 K, or is left out if it's over 0.04 eV away and flat in some direction. A polaron's mass is the conductivity mass times the factor that Feynman's whole solution gives for the ellipsoid that best fits its band."]}, "run_times": {"this_property": ["Our DFT code, r²SCAN DFPT Γ-point phonons, permittivity and Born charges with their ground state (12 atoms, 75 k-points): 5.8 min on 4 vCPUs (Intel Xeon 6975P-C).", "Our DFT code, r²SCAN single point with band energies (12 atoms, 75 k-points, bands at 393 k-points): 14 s on 16 vCPUs (AMD EPYC).", "Our DFT code, r²SCAN single point with band energies, 5 runs (12 atoms, 75 k-points): from 5 s (bands at 3 k-points) to 12 s (bands at 49 k-points) on 4 vCPUs, summing to 39 s.", "Together these used 30 vCPU-minutes."]}}